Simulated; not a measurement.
{"formula": "C5H10Cl3MoO2", "space_group": "P-1", "property": "orbital make-up of the electronic states", "method": {"name": "r²SCAN+rVV10, with Löwdin's projections of the states", "program": "our DFT code", "known_error": "In our tests on 61 crystals, our DFT code and VASP agreed within 0.05 eV on a centre and 1 point on a share nine times in ten, but another choice of orbitals often changes a share by 10 to 60% of itself, and typically moves a centre by 0.1 eV, or by 0.3 for an early metal's d and 0.7 for a metal's p."}, "notes": ["Our DFT code projects the states on free atoms' orbitals, made orthogonal by Löwdin's method, and our own script averages over energy, so counts and shares are approximate.", "A shell's centre is the mean energy of the middle 80% of its filled states, over all its element's atoms, and its marks are the means around their 10% and 90% points. Its count includes its share of the bonds, so a formally empty shell has one too.", "Energies are from the valence-band top, and states are counted down to −12 eV. A shell may have gaps between its marks, so its centre is a mean and needn't be a level. Weight in a distant band can pull a mark far out, and the centre too.", "The shares of the highest filled and the lowest empty state are means over any states that are degenerate with them. Those within 0.3 eV can differ, since a flatter band nearby can outweigh that state.", "The rest of the states lies in shells that aren't named, such as most elements' outer s, or in no orbital, as between the atoms. Most metals' empty p shells aren't projected on, so their neighbours' counts and shares take in part of that weight.", "The remaining notes are on the crystal's structure and ground state.", "Without a U, the gap in r²SCAN+rVV10 of a compound with moments on an open d shell can be several times too narrow.", "r²SCAN+rVV10 can choose the wrong magnetic order, or give one to a crystal that really has none."], "caution": "Some of these results are doubtful; see the notes after them.", "values": {"filled_shells": {"Mo 4d": {"electrons_per_atom": 3.8, "centre_eV": -4.35, "lower_mark_eV": -6.1, "upper_mark_eV": -0.5}, "H 1s": {"electrons_per_atom": 0.7, "centre_eV": -5.04, "lower_mark_eV": -10.2, "upper_mark_eV": -2.9}, "C 2p": {"electrons_per_atom": 2.9, "centre_eV": -4.95, "lower_mark_eV": -8.2, "upper_mark_eV": -2.8}, "O 2p": {"electrons_per_atom": 4.4, "centre_eV": -4.9, "lower_mark_eV": -8.2, "upper_mark_eV": -2.2}, "Cl 3p": {"electrons_per_atom": 5.4, "centre_eV": -2.74, "lower_mark_eV": -4.6, "upper_mark_eV": -1.6}}, "shares_within_0.3_eV_of_the_valence_band_top_percent": {"Mo 4d": 57, "Cl 3p": 36, "C 2p": 3, "O 2p": 2, "H 1s": 1, "the rest": 2}, "shares_within_0.3_eV_of_the_conduction_band_bottom_percent": {"Mo 4d": 66, "Cl 3p": 15, "O 2p": 9, "C 2p": 6, "H 1s": 1, "the rest": 3}, "shares_of_the_highest_filled_state_percent": {"Mo 4d": 56, "Cl 3p": 36, "O 2p": 3, "C 2p": 2, "the rest": 2}, "shares_of_the_lowest_empty_state_percent": {"Mo 4d": 69, "Cl 3p": 16, "C 2p": 8, "H 1s": 2, "O 2p": 2, "the rest": 3}, "other_spins_edge_below_the_valence_band_top_eV": 1.43, "other_spins_edge_above_the_conduction_band_bottom_eV": 0.19, "top_and_bottom_have_opposite_spins": true}, "structure": {"cell": {"a": 6.89, "b": 8.693, "c": 9.075, "alpha": 90.86, "beta": 106.89, "gamma": 106.81}, "sites": [["Mo", "2i", 0.1277, 0.4405, 0.339], ["H", "2i", 0.0434, 0.0875, 0.9337], ["H", "2i", 0.0789, 0.0551, 0.7562], ["H", "2i", 0.2951, 0.1028, 0.2262], ["H", "2i", 0.3095, 0.9015, 0.4185], ["H", "2i", 0.337, 0.3522, 0.9988], ["H", "2i", 0.3694, 0.3331, 0.8143], ["H", "2i", 0.3505, 0.9783, 0.0973], ["H", "2i", 0.3917, 0.7832, 0.3065], ["H", "2i", 0.4328, 0.1972, 0.9501], ["H", "2i", 0.4556, 0.9314, 0.7254], ["C", "2i", 0.0656, 0.7682, 0.2314], ["C", "2i", 0.0961, 0.1521, 0.8428], ["C", "2i", 0.2946, 0.8641, 0.2981], ["C", "2i", 0.3221, 0.2653, 0.9048], ["C", "2i", 0.3741, 0.0121, 0.2189], ["O", "2i", -0.0015, 0.3797, 0.7591], ["O", "2i", 0.3494, 0.4976, 0.2907], ["Cl", "2i", 0.1146, 0.728, 0.8798], ["Cl", "2i", 0.1624, 0.2161, 0.4716], ["Cl", "2i", 0.2472, 0.6072, 0.5808]], "relaxed_in": "r²SCAN+rVV10", "starting_structure": "a measured one from the Crystallography Open Database"}, "ground_state": {"method": "r²SCAN+rVV10", "program": "our DFT code", "energy_above_hull_meV_per_atom": 73, "magnetic_order": "ferromagnetic", "kind_of_order_is_decided_in_this_method": false}, "notes_on_the_results": {"notes": ["What a shell has below the lowest energy that is counted, as in the 2s bands of N, O and F, is left out, so its count can be short. That limit may run through a band here, so the marks and centres of H 1s may depend on it.", "The remaining notes are on the crystal's structure and ground state.", "The magnetic order is undecided, since the lowest states are too close to rank with confidence.", "The gap depends on the order: in r²SCAN+rVV10 and on the same k-points, another state, with opposed spins and no net moment, has a gap that is 0.07 eV wider."]}, "run_times": {"this_property": ["Our DFT code, r²SCAN+rVV10 single point with density of states (42 atoms, 36 k-points, 441-point k-mesh for the density of states, spin-polarised): 2.9 min on 16 vCPUs (AMD EPYC)."]}}